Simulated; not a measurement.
{"defect": "interstitial H", "place": "3.3 Å inside the electrode from interface 1", "stack": "amorphous Al₂O₃ between Mo(110) electrodes with 6.2 more O per nm²", "series": ["Interstitial H, in a stack of amorphous Al₂O₃ between Mo(110) electrodes with 6.2 more O per nm², by its depth", "Interstitial H inside the electrode, for amorphous Al₂O₃ between electrodes, by the electrode"], "model": "The clean cell has 259 atoms and an area of 112 Å², with sides of 10.3 and 10.9 Å. It repeats the electrode and the oxide with no vacuum, so it's a shorted capacitor with two interfaces, whose outer planes of metal are 19.3 Å apart. The electrode is 5 atomic planes of bcc Mo(110). It has r²SCAN's lattice. The oxide has 7 O atoms beyond its formula for each interface. So thin a glass lies partly in layers along the electrodes. The learned potential PET-MAD melted the oxide and cooled it over 19 ps to its bulk's density, with springs that kept the electrode whole and the layers from mixing. r²SCAN took one of 3 such stacks, in which less space charge was frozen than in the lowest, tried 14 local disturbances on it (none of the last round lowered it by over 0.06 eV), and relaxed its atoms and period. It is one model, and a real interface has many structures. A barrier comes from a straight line through the oxide's inner potentials, extended towards the metal, though in a glass they can bend. ", "method": "Plane-wave PAW DFT, with waves that fade out about a cutoff of 510 eV and end at 561, a shifted 2×2×1 k-mesh and 0.2 eV of Gaussian smearing, extrapolated to none. The meta-GGA r²SCAN relaxed all the atoms. The screened hybrid HSE06, the meta-GGA LAK and the GGA PBEsol are single points on its structures. Each functional's last run had a search for lower electronic states, and a free spin unless a note says otherwise. A hybrid gives the oxide the widest gap of these, and is the least suited to the metal. The learned potential PET-MAD tried it in 14 voids of this region, and relaxed 21 more starts around the best. r²SCAN relaxed 5 of the resulting forms. Before r²SCAN's lowest form was chosen, another learned potential relaxed 64 distortions of the best so far, and r²SCAN relaxed 3 of the new forms that it gave. The lattice is the clean stack's. Every formation energy includes r²SCAN's step to a 4×4×1 mesh, which is +0.02 eV. The oxide's band edges are its bulk's in the same functional, lined up by the potential at its inner atoms. A glass's lie in the tails of its bands. The cell is neutral, so any charge on the defect comes from the electrodes, whose Fermi level sets it. Every value is for this cell's 8.9 × 10¹³ defects per cm², with no correction to a lone defect. Inside the oxide that density favours smaller charges, lowers a positive defect's levels and raises a negative one's. No value has vibrations or temperature.", "known_errors": "Against 10 measured barriers for electrons, in stacks with stoichiometric interfaces, HSE06 was 1.34 eV off on average (42% of their size), mostly too low. That failed our check, as it did no better between like cases than predicting no change. Against 8 measured barriers for electrons, in stacks with oxidised interfaces, HSE06 was 0.80 eV off on average (25% of their size), mostly too low. That failed our check, as it did no better between like cases than predicting no change. A defect's shift of the barrier had the measured sign in 9 of 9 cases in HSE06, as a median over sites, though 7 of those medians were under 0.1 eV. No formation energy or size of a shift was checked. Where this model's barriers differ from a real gate's, a defect inside the oxide can take another charge there, and its energy differs by about its charge times that. In r²SCAN, doubling the cell's area (at one k-point) lowered the formation energies of charged defects inside the oxide by 0.07 to 0.21 eV in HfO₂ (four cases, averaging 3.5% of their mean size) and by 0.4 to 0.5 eV in SiO₂ (three, 23%). It moved two in amorphous Al₂O₃ by −0.1 and +0.7 eV, the second of which had rebuilt the small cell's glass, and two at an interface by up to 0.06 eV. A harder search, from other random starts, agreed within 0.02 eV in 22 of 23 sampled cases, and lowered one O vacancy in a glass by 1.4 eV (23%). Both used only PET-MAD. Further starts from another learned potential lowered 5 of 50 cases by over 0.1 eV, by a median of 0.4 eV (19%) and up to 4.8, and the method says whether this case had those. No search annealed, so a lower form can still be missed, above all in a glass.", "conventions": "A formation energy exchanges atoms with H₂ molecules. Edges and peaks count from the Fermi level, and the near atoms' places from the defect, with z rising through the oxide from interface 1 to 2. The barrier runs from the Fermi level to the oxide's conduction edge. The bands' shift fades towards a far electrode because the two are shorted. The barrier's shift follows that of the bands back to the nearer interface, and a positive one raises the electrode's effective work function.", "formation_energy_eV": {"HSE06": 0.35, "LAK": 0.49, "r²SCAN": 0.42, "PBEsol": 0.23}, "electron_barrier_of_the_clean_interface_eV": {"HSE06": 1.79, "LAK": 1.5, "r²SCAN": 1.46, "PBEsol": 1.01}, "shift_of_that_barrier_eV": {"HSE06": -0.03, "LAK": -0.03, "r²SCAN": -0.03, "PBEsol": -0.03}, "agreement_of_the_functionals": {"formation_energy": "the same sign in all, with a spread of 0.26 eV, or 70% of its mean size", "shift_of_the_barrier": "the same sign in all, with a spread of 0.00 eV"}, "relaxed_structure": {"r²SCAN": {"bonds_angstrom": {"H260": {"Mo60": 1.86, "Mo41": 1.87, "Mo56": 1.88, "Mo40": 1.89}}, "largest_move_of_a_host_atom_angstrom": {"within 5 Å": 0.12, "beyond": 0.03}, "near_atoms_angstrom": {"H260": [0.0, 0.0, 0.0], "Mo60": [0.26, -1.33, 1.26], "Mo41": [-1.3, 0.57, -1.21], "Mo56": [-0.01, 1.53, 1.09], "Mo40": [1.46, -0.15, -1.18], "Mo45": [-1.0, -2.19, -1.16], "Mo61": [-2.43, -0.52, 1.1], "Mo55": [2.61, 0.83, 1.11], "Mo36": [1.16, 2.57, -1.17], "Mo44": [1.63, -2.85, -1.15], "Mo73": [-1.17, 0.42, 3.25], "Mo59": [2.83, -1.83, 1.12], "Mo28": [0.2, -1.23, -3.38], "Mo57": [-2.7, 2.22, 1.03], "Mo24": [-0.06, 1.54, -3.38], "Mo37": [-1.49, 3.27, -1.18], "Mo72": [1.49, -0.07, 3.55]}}}, "other_minima_without_the_electronic_search": {"r²SCAN": [{"eV_higher": 0.04, "bonded_to": "four Mo"}, {"eV_higher": 0.08, "bonded_to": "four Mo"}]}, "electrons": {"HSE06": {"oxide_edges_nearest_the_defect_in_the_clean_stack_eV": {"valence": -3.65, "conduction": 1.79}, "bader_charges": {"H260": -0.54, "Mo60": 0.12, "Mo41": 0.05, "Mo56": 0.13, "Mo40": 0.09}, "their_changes_from_the_clean_stack": {"Mo60": 0.08, "Mo41": 0.06, "Mo56": 0.1, "Mo40": 0.07}, "spin_on_the_near_atoms_muB": 0.0, "shift_of_the_oxide's_bands_eV_by_distance_from_that_interface": {"4 Å": -0.01, "7 Å": -0.03, "10 Å": -0.03, "13 Å": -0.03, "16 Å": -0.02}}, "LAK": {"oxide_edges_nearest_the_defect_in_the_clean_stack_eV": {"valence": -2.98, "conduction": 1.5}, "bader_charges": {"H260": -0.63, "Mo60": 0.15, "Mo41": 0.06, "Mo56": 0.15, "Mo40": 0.11}, "their_changes_from_the_clean_stack": {"Mo60": 0.09, "Mo41": 0.07, "Mo56": 0.11, "Mo40": 0.08}, "spin_on_the_near_atoms_muB": 0.0, "shift_of_the_oxide's_bands_eV_by_distance_from_that_interface": {"4 Å": -0.01, "7 Å": -0.03, "10 Å": -0.03, "13 Å": -0.03, "16 Å": -0.02}}, "r²SCAN": {"oxide_edges_nearest_the_defect_in_the_clean_stack_eV": {"valence": -2.92, "conduction": 1.46}, "bader_charges": {"H260": -0.55, "Mo60": 0.12, "Mo41": 0.06, "Mo56": 0.13, "Mo40": 0.1}, "their_changes_from_the_clean_stack": {"Mo60": 0.09, "Mo41": 0.07, "Mo56": 0.11, "Mo40": 0.08}, "spin_on_the_near_atoms_muB": 0.0, "shift_of_the_oxide's_bands_eV_by_distance_from_that_interface": {"4 Å": -0.01, "7 Å": -0.03, "10 Å": -0.03, "13 Å": -0.03, "16 Å": -0.02}}, "PBEsol": {"oxide_edges_nearest_the_defect_in_the_clean_stack_eV": {"valence": -2.6, "conduction": 1.01}, "bader_charges": {"H260": -0.48, "Mo60": 0.1, "Mo41": 0.06, "Mo56": 0.11, "Mo40": 0.09}, "their_changes_from_the_clean_stack": {"Mo60": 0.08, "Mo41": 0.07, "Mo56": 0.1, "Mo40": 0.08}, "spin_on_the_near_atoms_muB": 0.0, "shift_of_the_oxide's_bands_eV_by_distance_from_that_interface": {"4 Å": -0.01, "7 Å": -0.02, "10 Å": -0.03, "13 Å": -0.02, "16 Å": -0.02}}}, "run_times": ["survey of an interstitial's places with the learned potential PET-MAD (260 atoms): 68 s on 16 vCPUs (AMD EPYC).", "search of the defect's forms with the learned potential PET-MAD (260 atoms): 110 s on 16 vCPUs (Intel Xeon).", "relaxation with r²SCAN, 9 runs (259 to 260 atoms): 69 to 641 s each on 16 vCPUs (AMD EPYC, Intel Xeon).", "single point with r²SCAN, 4 runs (259 to 260 atoms): 315 to 1,262 s each on 16 vCPUs (AMD EPYC).", "relaxations with a learned potential, and not DFT (260 atoms): 9 s on one shared H100.", "single point with HSE06, 2 runs (259 to 260 atoms): 155 to 183 s each on one H200.", "single point with LAK, 2 runs (259 to 260 atoms): 894 to 2,069 s each on 16 vCPUs (AMD EPYC).", "single point with PBEsol, 2 runs (259 to 260 atoms): 379 to 926 s each on 16 vCPUs (AMD EPYC)."]}